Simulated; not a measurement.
{"formula": "La3Fe7Al2", "space_group": "R-3m", "property": "magnetic ground state among collinear orders", "method": {"name": "r²SCAN", "program": "dft", "known_error": "On metals of V to Ni other than oxides and halides in our tests, it told rightly whether a magnet has a net moment or is an antiferromagnet in 82 of 96, made strong magnets' net moments 14% too large on average, and gave moments to 13 of 22 that have no magnetic order. Its competing phases and elements may have used any of our builds. Put on one zero, their energies agreed within 0.13 meV per atom in nine of ten, but about one magnetic run in fifty ended in another state."}, "notes": ["The moments are spins alone, and a site's is that within a sphere whose radius is about 0.4 of its atom's shortest bond.", "A label such as La2 counts that element's sites, in the structure's order.", "r²SCAN puts the magnetic metals Cr, Fe and Co too low in energy beside many of their compounds, so one that has been made can seem unstable, most of all where that element is among its competing phases.", "Plain r²SCAN's moments in the antiferromagnetic metals that we tested were about right where the measured ones are large, but 1 to 2 μB too high where those are about 2 μB or less. Plain r²SCAN also gives moments, small or large, to many metals that have no magnetic order."], "caution": "Some of these results are doubtful; see the notes after them.", "values": {"magnetic_order": "antiferromagnetic", "kind_of_order_is_decided_in_this_method": true, "net_moment_μB_per_formula_unit": 0.0, "site_moments_μB": {"La2": [0.44, -0.44], "Fe1": [2.81, -2.81], "Fe2": [2.63, -2.63]}, "list_of_orders": [{"order": "the ground state's order (spins opposed in none of the Fe2–Fe2 pairs at 2.51 Å, none of the Fe1–Fe2 pairs at 2.61 Å, none of the Fe2–Fe2 pairs at 2.83 Å and all at 4.20 Å)", "energy_meV_per_magnetic_atom": -15.0}, {"order": "parallel spins", "energy_meV_per_magnetic_atom": 0}, {"order": "spins opposed in none of the Fe2–Fe2 pairs at 2.51 Å, none of the Fe1–Fe2 pairs at 2.61 Å, 2/3 of the Fe2–Fe2 pairs at 2.83 Å and 1/3 at 4.20 Å", "energy_meV_per_magnetic_atom": 49}]}, "structure": {"cell": {"a": 5.359, "c": 25.425}, "sites": [["La", "3a", 0, 0, 0], ["La", "6c", 0, 0, 0.1406], ["Fe", "3b", 0, 0, 0.5], ["Fe", "18h", 0.156, 0.844, 0.4145], ["Al", "6c", 0, 0, 0.3295]], "relaxed_in": "r²SCAN", "starting_structure": "a guess, made by putting other elements into a structure that a learned potential had relaxed, and scaling its cell"}, "ground_state": {"method": "r²SCAN", "program": "dft", "energy_above_hull_meV_per_atom": 175}, "notes_on_the_results": {"notes": ["By their coarse meshes of k-points, the list's energies can be several meV off.", "The crystal's relaxation moved far from the starting structure.", "Spins are parallel out to 2.85 Å, and opposed in all of the Fe2–Fe2 pairs at 4.13 Å and in none at 4.58 Å. The spins form (001) layers 2.2 to 4.1 Å apart, three up and three down.", "This is the lowest state found from 25 collinear starts. The list's distances and energies, per Fe, are from rougher runs with fewer k-points, on the structure relaxed from parallel spins. With the two compared states relaxed and with the full k-points, this state lies 17.7 meV per Fe below parallel spins. The list leaves out further states, from +61 up."]}}